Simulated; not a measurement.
{"material": "Pd₃B on Si(110)", "family": "metallic compounds on silicon and germanium", "design": {"semiconductor": "Si", "face": "(110)", "contact": "Pd3B"}, "name": "Pd₃B on Si(110)", "semiconductor": "Si", "semiconductor_face": "(110)", "contact": "Pd3B", "contact_structure": "relaxed from COD 1511295", "contact_space_group": "Pnma", "spin": "none, so any magnetic order is left out", "terminating_element": null, "segregated_element": null, "method": "Periodic cells of alternating semiconductor and contact, each with two interfaces and its own orientation of the contact, which takes the strain. The learned potential PET-MAD chose each cell's endings and arrangement. Our DFT code then relaxed all but the semiconductor's middle in r²SCAN (PAW, 480 eV). A barrier joins r²SCAN's Fermi level to the bulk's HSE06 band edges through the electrostatic potential in that middle, with spin–orbit coupling in the valence edge. It and the interface energy are means of the cell's two interfaces. The interface energy is against the bulk semiconductor and the strained contact, whose strain energy is the learned potential's, at the chemical potentials given, which are in the middle of any range that is left free, and against the pure element for any added atoms. That with no reservoir has each cell at the potentials that favour it least, of those that the two crystals allow. A relaxation has settled once its forces are under 0.12 eV/Å and the next step promises under 0.03 eV, or once they are under 0.35 eV/Å and two steps have gained under 0.03 eV.", "check_against_measurements": {"summary": "This method failed its comparison with measurements on such contacts. Against published barriers of 12 compound contacts on Si and Ge, half of them sputtered nitrides and most with one reading, it was 0.30 eV off (root mean square). The difference between two contacts was 0.36 eV off, which is worse than the 0.26 eV of predicting none, and had the right sign in only 7 of 18 pairs that differ by 0.2 eV or more. Three of the nitrides, including the worst miss, had an amorphous layer at the interface, which the calculation lacks, but it fails without them too. SiGe and interface energies are unchecked. So these values are this method's, and aren't known to be a real contact's.", "properties": {}}, "notes": ["every interface is clean and at 0 K; the search lets the outer 3 to 4 Å of each crystal mix, which for a reactive metal can take up most or all of the contact, as that may be only 11 Å thick", "the search is short and can miss the lowest arrangement, and the barriers have no image lowering or band bending", "the k-mesh is shifted to leave out the zone's centre, so states at a band's very edge aren't sampled; a negative barrier means that the Fermi level lies in the band, and its size is rough", "VASP supplied the band edges' small steps from the k-mesh to the true extrema, and the spin–orbit shift"], "caution": "Some of these results are doubtful; see the notes after them.", "electron_barrier_eV": 0.59, "hole_barrier_eV": 0.53, "hse06_band_gap_eV": 1.12, "interface_energy_J_per_m2": -0.62, "interface_energy_with_no_reservoir_J_per_m2": -0.35, "values_are": "means over the cells", "cells_without_a_result": 0, "barrier_standard_error_eV": 0.1, "barrier_standard_error_is": "from the 0.14 eV by which such a contact's cells usually scatter", "chemical_potentials_against_the_elements_eV": {"Si": 0.0, "Pd": -0.18, "B": -0.55}, "cells": [{"contact_face": "(001)", "contact_strains_percent": [0.8, -0.8], "area_angstrom2": 41.8, "formula": "B10Pd38Si53", "electron_barrier_eV": 0.62, "hole_barrier_eV": 0.5, "interface_energy_J_per_m2": -0.56, "k_mesh": [6, 4, 1], "largest_force_eV_per_angstrom": 0.095, "relaxation_settled": true, "thickest_mixed_layer_angstrom": 3.0, "contact_atoms": 48, "contact_atoms_over_3.6_angstrom_from_the_semiconductors": 20, "structure_from_the_learned_potential": {"lattice_angstrom": [[0.0, 5.44, 0.0], [-7.693, 0.0, 0.0], [1.285, 1.706, 39.441]], "species": ["Pd", "Pd", "Pd", "B", "B", "Pd", "Pd", "Si", "Pd", "Si", "Pd", "Pd", "Si", "Pd", "Pd", "Si", "Si", "Si", "Si", "Si", "Si", "Si", "Si", "Si", "Si", "Si", "Si", "Si", "Si", "Si", "Si", "Si", "Si", "Si", "Si", "Si", "Si", "Si", "Si", "Si", "Si", "Si", "Si", "Si", "Si", "Si", "Si", "Si", "Si", "Si", "Si", "Si", "Si", "Si", "Si", "Si", "Si", "Si", "Si", "Si", "Si", "Pd", "Si", "Pd", "Si", "Pd", "Pd", "Pd", "Pd", "Pd", "Si", "Si", "B", "B", "Pd", "Pd", "Pd", "Pd", "Pd", "Pd", "B", "B", "Pd", "Pd", "Pd", "Pd", "Pd", "Pd", "B", "B", "Pd", "Pd", "Pd", "Pd", "Pd", "Pd", "B", "B", "Pd", "Pd", "Pd"], "cartesian_positions_angstrom": [[-2.242, 1.953, -15.889], [-4.955, 1.523, -15.666], [-7.49, 5.693, -15.501], [-3.822, 3.243, -15.461], [-0.211, 2.271, -14.89], [-3.87, 4.78, -14.023], [-6.267, 3.409, -14.146], [-1.829, 0.502, -14.131], [-1.39, 3.615, -13.815], [-5.819, 0.488, -13.529], [-3.641, 2.082, -13.048], [-0.147, 1.443, -12.76], [-4.588, 4.308, -11.758], [-2.309, 5.284, -11.655], [-7.245, 4.272, -11.699], [-5.749, 2.289, -11.64], [-1.684, 2.93, -11.466], [-7.662, 5.404, -9.668], [-3.828, 5.429, -9.652], [-1.855, 1.415, -9.62], [-5.749, 1.315, -9.533], [-0.012, 4.084, -7.713], [-3.82, 4.073, -7.718], [-5.765, 2.751, -7.687], [-1.917, 2.714, -7.654], [-5.765, 1.37, -5.775], [-1.919, 1.346, -5.754], [-3.847, -0.001, -5.782], [0.007, -0.001, -5.776], [-3.846, 4.08, -3.846], [0.0, 4.08, -3.846], [-1.923, 2.72, -3.846], [-5.77, 2.72, -3.846], [-1.923, 1.36, -1.923], [-5.77, 1.36, -1.923], [0.0, 0.0, -1.923], [-3.846, 0.0, -1.923], [0.0, 4.08, 0.0], [-3.846, 4.08, 0.0], [-5.77, 2.72, 0.0], [-1.923, 2.72, 0.0], [-5.77, 1.36, 1.923], [-1.923, 1.36, 1.923], [-3.846, 0.0, 1.923], [0.0, 0.0, 1.923], [-3.846, 4.08, 3.846], [0.0, 4.08, 3.846], [-1.923, 2.72, 3.846], [-5.77, 2.72, 3.846], [-1.94, 1.371, 5.806], [-5.76, 1.352, 5.764], [-0.015, 0.017, 5.746], [-3.84, -0.006, 5.771], [-7.721, 4.025, 7.594], [-3.83, 4.109, 7.711], [-1.952, 2.685, 7.798], [-5.752, 2.747, 7.657], [-7.436, 5.25, 9.53], [-3.862, 5.456, 9.669], [-2.126, 1.594, 9.958], [-5.75, 1.461, 9.609], [-1.55, 4.73, 11.124], [-6.852, 3.891, 11.32], [-0.098, 1.681, 11.118], [-4.033, 4.244, 11.677], [-5.214, 2.224, 11.871], [-2.51, 2.371, 12.508], [-5.874, 5.148, 13.12], [0.05, 3.059, 13.574], [-2.788, 5.022, 13.592], [-0.644, 0.661, 13.255], [-4.336, 1.548, 14.006], [-1.782, 3.434, 14.539], [-6.199, 3.834, 15.037], [-2.304, 1.61, 15.397], [0.059, 5.373, 15.394], [-4.854, 5.33, 15.654], [-4.851, 2.616, 16.104], [0.126, 2.671, 16.26], [-2.364, 4.177, 16.345], [-6.298, 1.091, 16.882], [-2.355, 2.307, 17.504], [-6.27, 4.634, 17.893], [-3.733, 0.751, 17.964], [-0.984, 0.703, 17.929], [-1.01, 3.442, 18.743], [-3.781, 3.458, 18.682], [-6.212, 1.943, 18.82], [-2.385, 4.991, 19.232], [-6.264, 3.86, 19.93], [-2.362, 1.461, 20.271], [-4.89, 5.417, 20.357], [0.039, 5.415, 20.478], [0.102, 2.667, 21.175], [-4.843, 2.682, 21.215], [-2.428, 4.189, 21.271], [-6.227, 1.148, 21.74], [-2.566, 2.257, 22.176], [-6.207, 4.676, 22.692], [-3.824, 0.627, 22.823], [-1.085, 0.932, 23.042]]}, "structure_relaxed_in_r2scan": {"lattice_angstrom": [[0.0, 5.44, 0.0], [-7.693, 0.0, 0.0], [1.247, 1.694, 39.447]], "species": ["Pd", "Pd", "Pd", "B", "B", "Pd", "Pd", "Si", "Pd", "Si", "Pd", "Pd", "Si", "Pd", "Pd", "Si", "Si", "Si", "Si", "Si", "Si", "Si", "Si", "Si", "Si", "Si", "Si", "Si", "Si", "Si", "Si", "Si", "Si", "Si", "Si", "Si", "Si", "Si", "Si", "Si", "Si", "Si", "Si", "Si", "Si", "Si", "Si", "Si", "Si", "Si", "Si", "Si", "Si", "Si", "Si", "Si", "Si", "Si", "Si", "Si", "Si", "Pd", "Si", "Pd", "Si", "Pd", "Pd", "Pd", "Pd", "Pd", "Si", "Si", "B", "B", "Pd", "Pd", "Pd", "Pd", "Pd", "Pd", "B", "B", "Pd", "Pd", "Pd", "Pd", "Pd", "Pd", "B", "B", "Pd", "Pd", "Pd", "Pd", "Pd", "Pd", "B", "B", "Pd", "Pd", "Pd"], "cartesian_positions_angstrom": [[-2.213, 1.95, -15.902], [-4.935, 1.583, -15.708], [-7.454, 5.706, -15.491], [-3.778, 3.293, -15.555], [-0.18, 2.274, -14.894], [-3.845, 4.784, -14.039], [-6.255, 3.431, -14.127], [-1.808, 0.491, -14.15], [-1.367, 3.609, -13.811], [-5.767, 0.557, -13.548], [-3.598, 2.1, -12.976], [-0.143, 1.42, -12.748], [-4.63, 4.331, -11.791], [-2.309, 5.223, -11.615], [-7.292, 4.221, -11.66], [-5.73, 2.284, -11.651], [-1.663, 2.896, -11.443], [-7.702, 5.407, -9.662], [-3.856, 5.413, -9.659], [-1.899, 1.41, -9.608], [-5.775, 1.306, -9.547], [-0.032, 4.078, -7.716], [-3.836, 4.071, -7.719], [-5.777, 2.744, -7.696], [-1.937, 2.709, -7.643], [-5.775, 1.37, -5.779], [-1.928, 1.34, -5.748], [-3.856, -0.002, -5.785], [0.0, -0.006, -5.779], [-3.846, 4.08, -3.846], [0.0, 4.08, -3.846], [-1.923, 2.72, -3.846], [-5.77, 2.72, -3.846], [-1.923, 1.36, -1.923], [-5.77, 1.36, -1.923], [0.0, 0.0, -1.923], [-3.846, 0.0, -1.923], [0.0, 4.08, 0.0], [-3.846, 4.08, 0.0], [-5.77, 2.72, 0.0], [-1.923, 2.72, 0.0], [-5.77, 1.36, 1.923], [-1.923, 1.36, 1.923], [-3.846, 0.0, 1.923], [0.0, 0.0, 1.923], [-3.846, 4.08, 3.846], [0.0, 4.08, 3.846], [-1.923, 2.72, 3.846], [-5.77, 2.72, 3.846], [-1.935, 1.363, 5.795], [-5.764, 1.347, 5.772], [-0.014, 0.004, 5.754], [-3.839, -0.007, 5.765], [-7.721, 4.019, 7.614], [-3.833, 4.082, 7.687], [-1.952, 2.661, 7.782], [-5.75, 2.721, 7.685], [-7.437, 5.297, 9.523], [-3.871, 5.392, 9.646], [-2.196, 1.567, 9.922], [-5.712, 1.432, 9.643], [-1.537, 4.784, 11.096], [-6.859, 3.977, 11.345], [-0.171, 1.82, 11.035], [-4.002, 4.201, 11.686], [-5.293, 2.233, 11.934], [-2.532, 2.422, 12.522], [-5.785, 5.097, 13.154], [0.023, 3.04, 13.585], [-2.71, 5.069, 13.591], [-0.54, 0.617, 13.122], [-4.294, 1.516, 14.003], [-1.814, 3.411, 14.542], [-6.2, 3.825, 15.032], [-2.303, 1.615, 15.458], [0.061, 5.401, 15.363], [-4.851, 5.344, 15.695], [-4.84, 2.627, 16.087], [0.146, 2.688, 16.272], [-2.349, 4.195, 16.348], [-6.308, 1.077, 16.875], [-2.379, 2.324, 17.53], [-6.269, 4.625, 17.914], [-3.733, 0.758, 17.992], [-0.984, 0.727, 17.942], [-1.014, 3.462, 18.739], [-3.779, 3.477, 18.694], [-6.215, 1.942, 18.799], [-2.359, 5.025, 19.239], [-6.263, 3.857, 19.911], [-2.376, 1.502, 20.284], [-4.905, 5.442, 20.382], [0.044, 5.421, 20.473], [0.098, 2.668, 21.161], [-4.847, 2.711, 21.191], [-2.43, 4.238, 21.27], [-6.221, 1.156, 21.749], [-2.522, 2.298, 22.185], [-6.218, 4.66, 22.688], [-3.842, 0.683, 22.823], [-1.064, 0.93, 23.044]]}}, {"contact_face": "(010)", "contact_strains_percent": [5.6, -0.8], "area_angstrom2": 83.7, "formula": "B24Pd87Si103", "electron_barrier_eV": 0.55, "hole_barrier_eV": 0.57, "interface_energy_J_per_m2": -0.69, "k_mesh": [6, 2, 1], "largest_force_eV_per_angstrom": 0.104, "relaxation_settled": true, "thickest_mixed_layer_angstrom": 2.2, "contact_atoms": 111, "contact_atoms_over_3.6_angstrom_from_the_semiconductors": 60, "structure_from_the_learned_potential": {"lattice_angstrom": [[0.0, 5.44, 0.0], [-15.386, 0.0, 0.0], [5.612, -1.269, 41.216]], "species": ["B", "B", "B", "B", "B", "B", "Pd", "Pd", "Pd", "Pd", "Pd", "Pd", "Pd", "Pd", "Pd", "Pd", "Pd", "Pd", "Si", "Si", "Si", "Si", "Si", "Pd", "Si", "Pd", "Pd", "Si", "Pd", "Pd", "Pd", "Pd", "Si", "Si", "Si", "Si", "Si", "Si", "Si", "Si", "Si", "Si", "Si", "Si", "Si", "Si", "Si", "Si", "Si", "Si", "Si", "Si", "Si", "Si", "Si", "Si", "Si", "Si", "Si", "Si", "Si", "Si", "Si", "Si", "Si", "Si", "Si", "Si", "Si", "Si", "Si", "Si", "Si", "Si", "Si", "Si", "Si", "Si", "Si", "Si", "Si", "Si", "Si", "Si", "Si", "Si", "Si", "Si", "Si", "Si", "Si", "Si", "Si", "Si", "Si", "Si", "Si", "Si", "Si", "Si", "Si", "Si", "Si", "Si", "Si", "Si", "Si", "Si", "Si", "Si", "Si", "Si", "Si", "Si", "Si", "Si", "Si", "Si", "Si", "Si", "Pd", "Pd", "Pd", "Pd", "Pd", "Pd", "Si", "Si", "Si", "Pd", "Si", "Pd", "Si", "Si", "Si", "Si", "Pd", "Pd", "Pd", "Pd", "Pd", "Pd", "Pd", "Pd", "Pd", "Pd", "Pd", "Pd", "B", "B", "B", "B", "B", "B", "Pd", "Pd", "Pd", "Pd", "Pd", "Pd", "Pd", "Pd", "Pd", "Pd", "Pd", "Pd", "Pd", "Pd", "Pd", "Pd", "Pd", "Pd", "B", "B", "B", "B", "B", "B", "Pd", "Pd", "Pd", "Pd", "Pd", "Pd", "Pd", "Pd", "Pd", "Pd", "Pd", "Pd", "Pd", "Pd", "Pd", "B", "B", "B", "Pd", "Pd", "Pd", "B", "B", "B", "Pd", "Pd", "Pd", "Pd", "Pd", "Pd", "Pd", "Pd", "Pd", "Pd", "Pd", "Pd"], "cartesian_positions_angstrom": [[-0.557, 2.442, -15.628], [-3.33, 5.145, -15.584], [-13.426, 5.008, -15.308], [-5.749, 2.398, -15.402], [-10.913, 2.322, -15.245], [-8.366, 5.113, -15.328], [-1.492, 0.679, -14.985], [-7.543, 3.294, -14.742], [-6.556, 0.616, -14.616], [-2.383, 3.41, -14.818], [-11.796, 0.579, -14.278], [-12.522, 3.354, -14.265], [-14.531, 5.203, -13.497], [-9.996, 2.594, -13.337], [-15.419, 2.629, -13.551], [-5.063, 2.958, -13.464], [-3.831, 0.187, -13.503], [-9.085, 5.346, -13.348], [-13.374, 1.607, -12.788], [-7.736, 1.817, -12.835], [-1.473, 4.827, -12.948], [-2.239, 1.933, -12.844], [-11.155, 4.444, -12.296], [-6.342, 5.336, -11.806], [-3.925, 4.342, -11.504], [-13.396, 3.444, -11.302], [-11.367, 1.304, -11.264], [-6.235, 2.928, -11.283], [-8.557, 3.554, -11.204], [-0.278, 1.002, -11.228], [-3.906, 1.942, -11.176], [-1.466, 3.58, -10.996], [-12.162, 4.984, -9.87], [-9.395, 1.725, -9.901], [-14.744, 4.827, -9.832], [-13.521, 1.552, -9.797], [-7.785, 5.407, -9.738], [-1.958, 1.466, -9.624], [-5.836, 1.369, -9.496], [-3.821, 0.038, -9.467], [-11.569, 4.04, -7.778], [-9.61, 2.736, -7.772], [-7.728, 4.157, -7.708], [-13.45, 2.614, -7.67], [-1.877, 2.752, -7.672], [-15.3, 4.051, -7.683], [-3.843, 4.059, -7.608], [-5.823, 2.778, -7.621], [-13.438, 1.311, -5.744], [-9.633, 1.384, -5.81], [-5.786, 1.37, -5.748], [-1.902, 1.362, -5.765], [-11.524, -0.032, -5.82], [-7.714, 0.028, -5.76], [-3.846, 0.029, -5.74], [0.017, -0.004, -5.776], [-11.539, 4.08, -3.846], [-7.693, 4.08, -3.846], [-3.846, 4.08, -3.846], [0.0, 4.08, -3.846], [-9.616, 2.72, -3.846], [-5.77, 2.72, -3.846], [-1.923, 2.72, -3.846], [-13.462, 2.72, -3.846], [-9.616, 1.36, -1.923], [-5.77, 1.36, -1.923], [-1.923, 1.36, -1.923], [-13.462, 1.36, -1.923], [-7.693, 0.0, -1.923], [-3.846, 0.0, -1.923], [0.0, 0.0, -1.923], [-11.539, 0.0, -1.923], [-7.693, 4.08, 0.0], [-3.846, 4.08, 0.0], [0.0, 4.08, 0.0], [-11.539, 4.08, 0.0], [-5.77, 2.72, 0.0], [-1.923, 2.72, 0.0], [-13.462, 2.72, 0.0], [-9.616, 2.72, 0.0], [-5.77, 1.36, 1.923], [-1.923, 1.36, 1.923], [-13.462, 1.36, 1.923], [-9.616, 1.36, 1.923], [-3.846, 0.0, 1.923], [0.0, 0.0, 1.923], [-11.539, 0.0, 1.923], [-7.693, 0.0, 1.923], [-3.846, 4.08, 3.846], [0.0, 4.08, 3.846], [-11.539, 4.08, 3.846], [-7.693, 4.08, 3.846], [-1.923, 2.72, 3.846], [-13.462, 2.72, 3.846], [-9.616, 2.72, 3.846], [-5.77, 2.72, 3.846], [-1.924, 1.343, 5.774], [-13.465, 1.348, 5.761], [-9.63, 1.366, 5.758], [-5.774, 1.342, 5.749], [-0.007, -0.01, 5.807], [-11.538, 0.011, 5.768], [-7.707, 0.013, 5.757], [-3.849, -0.016, 5.785], [-13.439, 2.744, 7.638], [-7.712, 4.053, 7.646], [-9.636, 2.734, 7.667], [-3.852, 4.006, 7.685], [-5.802, 2.698, 7.656], [-1.904, 2.686, 7.706], [-11.537, 4.135, 7.714], [-15.371, 4.068, 7.755], [-5.9, 1.273, 9.512], [-7.826, 5.307, 9.626], [-3.986, 5.21, 9.676], [-1.996, 1.416, 9.69], [-9.419, 1.581, 9.697], [-13.328, 1.75, 9.744], [-11.938, 5.286, 9.763], [-15.27, 4.818, 10.007], [-15.244, 1.484, 11.131], [-11.21, 1.884, 11.15], [-13.502, 3.762, 11.22], [-2.014, 5.022, 11.266], [-8.743, 3.235, 11.366], [-4.044, 1.573, 11.32], [-6.391, 2.407, 11.596], [-1.977, 2.702, 11.72], [-6.919, 4.88, 11.799], [-4.648, 4.206, 11.807], [-10.998, 4.422, 11.778], [-9.061, 0.36, 12.481], [-14.048, 0.132, 12.97], [-14.786, 2.894, 13.127], [-10.006, 2.419, 13.343], [-3.386, 0.233, 13.332], [-5.915, 0.936, 13.452], [-11.68, 0.555, 13.597], [-1.025, 1.082, 13.657], [-12.238, 3.364, 13.661], [-7.14, 3.556, 13.831], [-1.897, 3.75, 13.832], [-9.707, 4.242, 14.915], [-4.614, 4.272, 14.977], [-13.879, 1.537, 15.016], [-14.781, 4.312, 15.02], [-8.599, 1.492, 15.071], [-3.604, 1.646, 15.15], [-5.671, 2.395, 15.202], [-12.756, 5.073, 15.319], [-7.773, 5.004, 15.495], [-0.474, 2.42, 15.435], [-2.76, 5.116, 15.611], [-10.446, 2.422, 15.689], [-6.971, 3.397, 16.536], [-12.144, 3.414, 16.408], [-1.936, 3.434, 16.534], [-6.188, 0.705, 16.336], [-11.303, 0.697, 16.396], [-1.101, 0.694, 16.416], [-4.47, 2.679, 17.602], [-9.546, 2.6, 17.595], [-14.735, 2.678, 17.443], [-3.667, 5.39, 17.571], [-8.736, 5.338, 17.478], [-13.884, 5.39, 17.469], [-7.081, 1.954, 18.894], [-12.267, 1.937, 18.769], [-1.995, 1.949, 18.874], [-6.077, 4.711, 18.884], [-11.187, 4.652, 18.775], [-0.964, 4.692, 18.85], [-5.058, 1.168, 18.993], [-10.239, 1.12, 19.01], [-15.331, 1.138, 18.814], [-3.021, 3.848, 18.945], [-8.085, 3.867, 18.915], [-13.246, 3.852, 18.84], [-4.4, 2.698, 20.318], [-9.488, 2.698, 20.283], [-14.674, 2.68, 20.15], [-3.663, 5.406, 20.289], [-8.752, 5.424, 20.206], [-13.92, 5.394, 20.18], [-6.941, 3.502, 21.309], [-12.092, 3.455, 21.122], [-1.829, 3.469, 21.242], [-6.224, 0.768, 21.312], [-11.33, 0.743, 21.126], [-1.105, 0.761, 21.241], [-4.529, 4.258, 22.748], [-9.632, 4.313, 22.646], [-14.832, 4.274, 22.607], [-7.612, 5.095, 22.579], [-12.856, 5.1, 22.26], [-2.544, 5.092, 22.438], [-3.521, 1.54, 22.741], [-8.602, 1.541, 22.715], [-13.787, 1.569, 22.572], [-5.52, 2.369, 22.536], [-10.581, 2.408, 22.293], [-0.422, 2.367, 22.492], [-6.969, 3.616, 24.026], [-12.17, 3.708, 23.783], [-1.935, 3.642, 23.951], [-6.102, 0.899, 24.036], [-11.286, 1.01, 23.786], [-1.041, 0.893, 23.931], [-4.532, 2.894, 25.287], [-9.539, 2.953, 25.049], [-14.804, 2.931, 25.053], [-3.588, 5.598, 25.213], [-8.504, 5.655, 25.27], [-13.828, 5.69, 25.04]]}, "structure_relaxed_in_r2scan": {"lattice_angstrom": [[0.0, 5.44, 0.0], [-15.386, 0.0, 0.0], [5.614, -1.289, 41.188]], "species": ["B", "B", "B", "B", "B", "B", "Pd", "Pd", "Pd", "Pd", "Pd", "Pd", "Pd", "Pd", "Pd", "Pd", "Pd", "Pd", "Si", "Si", "Si", "Si", "Si", "Pd", "Si", "Pd", "Pd", "Si", "Pd", "Pd", "Pd", "Pd", "Si", "Si", "Si", "Si", "Si", "Si", "Si", "Si", "Si", "Si", "Si", "Si", "Si", "Si", "Si", "Si", "Si", "Si", "Si", "Si", "Si", "Si", "Si", "Si", "Si", "Si", "Si", "Si", "Si", "Si", "Si", "Si", "Si", "Si", "Si", "Si", "Si", "Si", "Si", "Si", "Si", "Si", "Si", "Si", "Si", "Si", "Si", "Si", "Si", "Si", "Si", "Si", "Si", "Si", "Si", "Si", "Si", "Si", "Si", "Si", "Si", "Si", "Si", "Si", "Si", "Si", "Si", "Si", "Si", "Si", "Si", "Si", "Si", "Si", "Si", "Si", "Si", "Si", "Si", "Si", "Si", "Si", "Si", "Si", "Si", "Si", "Si", "Si", "Pd", "Pd", "Pd", "Pd", "Pd", "Pd", "Si", "Si", "Si", "Pd", "Si", "Pd", "Si", "Si", "Si", "Si", "Pd", "Pd", "Pd", "Pd", "Pd", "Pd", "Pd", "Pd", "Pd", "Pd", "Pd", "Pd", "B", "B", "B", "B", "B", "B", "Pd", "Pd", "Pd", "Pd", "Pd", "Pd", "Pd", "Pd", "Pd", "Pd", "Pd", "Pd", "Pd", "Pd", "Pd", "Pd", "Pd", "Pd", "B", "B", "B", "B", "B", "B", "Pd", "Pd", "Pd", "Pd", "Pd", "Pd", "Pd", "Pd", "Pd", "Pd", "Pd", "Pd", "Pd", "Pd", "Pd", "B", "B", "B", "Pd", "Pd", "Pd", "B", "B", "B", "Pd", "Pd", "Pd", "Pd", "Pd", "Pd", "Pd", "Pd", "Pd", "Pd", "Pd", "Pd"], "cartesian_positions_angstrom": [[-0.566, 2.453, -15.592], [-3.316, 5.142, -15.575], [-13.43, 5.018, -15.31], [-5.748, 2.397, -15.387], [-10.918, 2.325, -15.246], [-8.377, 5.113, -15.333], [-1.494, 0.678, -14.958], [-7.541, 3.304, -14.718], [-6.577, 0.618, -14.597], [-2.379, 3.418, -14.766], [-11.812, 0.589, -14.287], [-12.533, 3.363, -14.266], [-14.531, 5.215, -13.48], [-10.023, 2.605, -13.337], [-15.406, 2.641, -13.505], [-5.066, 2.976, -13.452], [-3.869, 0.201, -13.499], [-9.13, 5.356, -13.362], [-13.351, 1.607, -12.769], [-7.757, 1.766, -12.831], [-1.48, 4.83, -12.914], [-2.216, 1.896, -12.777], [-11.174, 4.461, -12.297], [-6.316, 5.274, -11.814], [-3.91, 4.327, -11.509], [-13.395, 3.477, -11.316], [-11.354, 1.338, -11.239], [-6.25, 2.899, -11.298], [-8.551, 3.54, -11.235], [-0.282, 1.0, -11.199], [-3.966, 1.925, -11.175], [-1.475, 3.58, -10.952], [-12.139, 4.986, -9.88], [-9.362, 1.736, -9.89], [-14.704, 4.844, -9.825], [-13.5, 1.561, -9.812], [-7.796, 5.391, -9.756], [-1.996, 1.466, -9.645], [-5.855, 1.344, -9.496], [-3.83, 0.03, -9.465], [-11.56, 4.04, -7.77], [-9.608, 2.721, -7.755], [-7.73, 4.158, -7.718], [-13.441, 2.612, -7.673], [-1.876, 2.745, -7.692], [-15.296, 4.05, -7.682], [-3.85, 4.046, -7.616], [-5.833, 2.765, -7.633], [-13.435, 1.316, -5.741], [-9.634, 1.382, -5.799], [-5.791, 1.367, -5.75], [-1.902, 1.363, -5.773], [-11.524, -0.033, -5.816], [-7.717, 0.02, -5.765], [-3.849, 0.026, -5.749], [0.02, -0.003, -5.777], [-11.539, 4.08, -3.846], [-7.693, 4.08, -3.846], [-3.846, 4.08, -3.846], [0.0, 4.08, -3.846], [-9.616, 2.72, -3.846], [-5.77, 2.72, -3.846], [-1.923, 2.72, -3.846], [-13.462, 2.72, -3.846], [-9.616, 1.36, -1.923], [-5.77, 1.36, -1.923], [-1.923, 1.36, -1.923], [-13.462, 1.36, -1.923], [-7.693, 0.0, -1.923], [-3.846, 0.0, -1.923], [0.0, 0.0, -1.923], [-11.539, 0.0, -1.923], [-7.693, 4.08, 0.0], [-3.846, 4.08, 0.0], [0.0, 4.08, 0.0], [-11.539, 4.08, 0.0], [-5.77, 2.72, 0.0], [-1.923, 2.72, 0.0], [-13.462, 2.72, 0.0], [-9.616, 2.72, 0.0], [-5.77, 1.36, 1.923], [-1.923, 1.36, 1.923], [-13.462, 1.36, 1.923], [-9.616, 1.36, 1.923], [-3.846, 0.0, 1.923], [0.0, 0.0, 1.923], [-11.539, 0.0, 1.923], [-7.693, 0.0, 1.923], [-3.846, 4.08, 3.846], [0.0, 4.08, 3.846], [-11.539, 4.08, 3.846], [-7.693, 4.08, 3.846], [-1.923, 2.72, 3.846], [-13.462, 2.72, 3.846], [-9.616, 2.72, 3.846], [-5.77, 2.72, 3.846], [-1.917, 1.344, 5.773], [-13.46, 1.348, 5.76], [-9.621, 1.367, 5.755], [-5.764, 1.339, 5.741], [-0.002, -0.014, 5.806], [-11.532, 0.013, 5.766], [-7.698, 0.014, 5.752], [-3.837, -0.016, 5.792], [-13.415, 2.738, 7.642], [-7.691, 4.06, 7.634], [-9.618, 2.739, 7.655], [-3.832, 4.022, 7.705], [-5.777, 2.712, 7.626], [-1.893, 2.674, 7.712], [-11.516, 4.135, 7.706], [-15.35, 4.068, 7.758], [-5.865, 1.316, 9.474], [-7.759, 5.368, 9.57], [-4.066, 5.126, 9.748], [-1.96, 1.406, 9.709], [-9.325, 1.653, 9.702], [-13.302, 1.707, 9.734], [-11.999, 5.206, 9.77], [-15.265, 4.836, 10.006], [-15.227, 1.495, 11.115], [-11.19, 1.781, 11.106], [-13.496, 3.749, 11.221], [-2.052, 5.0, 11.231], [-8.761, 3.231, 11.424], [-4.044, 1.534, 11.314], [-6.411, 2.413, 11.547], [-1.968, 2.672, 11.724], [-6.946, 4.879, 11.747], [-4.67, 4.163, 11.911], [-10.989, 4.425, 11.822], [-9.047, 0.334, 12.592], [-14.046, 0.128, 12.98], [-14.837, 2.912, 13.136], [-10.036, 2.413, 13.352], [-3.397, 0.254, 13.343], [-5.947, 0.971, 13.423], [-11.702, 0.566, 13.61], [-1.018, 1.075, 13.663], [-12.282, 3.37, 13.666], [-7.123, 3.589, 13.82], [-1.93, 3.759, 13.81], [-9.709, 4.244, 14.936], [-4.63, 4.303, 15.01], [-13.898, 1.554, 15.03], [-14.821, 4.336, 15.034], [-8.591, 1.533, 15.106], [-3.644, 1.678, 15.142], [-5.699, 2.419, 15.188], [-12.8, 5.088, 15.348], [-7.795, 5.036, 15.497], [-0.464, 2.44, 15.469], [-2.76, 5.142, 15.578], [-10.454, 2.432, 15.701], [-6.95, 3.442, 16.539], [-12.142, 3.435, 16.428], [-1.934, 3.461, 16.532], [-6.207, 0.745, 16.355], [-11.334, 0.717, 16.407], [-1.149, 0.734, 16.448], [-4.446, 2.69, 17.611], [-9.524, 2.593, 17.59], [-14.738, 2.679, 17.471], [-3.689, 5.396, 17.564], [-8.754, 5.335, 17.486], [-13.907, 5.39, 17.476], [-7.084, 1.923, 18.88], [-12.27, 1.907, 18.771], [-2.007, 1.915, 18.886], [-6.064, 4.674, 18.895], [-11.169, 4.625, 18.793], [-0.963, 4.655, 18.851], [-5.062, 1.156, 18.992], [-10.238, 1.118, 19.003], [-15.348, 1.129, 18.845], [-3.01, 3.846, 18.937], [-8.068, 3.861, 18.929], [-13.238, 3.839, 18.827], [-4.397, 2.705, 20.311], [-9.485, 2.712, 20.278], [-14.668, 2.685, 20.161], [-3.656, 5.412, 20.287], [-8.753, 5.431, 20.213], [-13.919, 5.395, 20.177], [-6.936, 3.488, 21.294], [-12.079, 3.458, 21.118], [-1.816, 3.468, 21.237], [-6.208, 0.756, 21.304], [-11.342, 0.748, 21.124], [-1.096, 0.759, 21.246], [-4.539, 4.281, 22.744], [-9.649, 4.339, 22.641], [-14.841, 4.301, 22.603], [-7.636, 5.098, 22.534], [-12.866, 5.102, 22.255], [-2.554, 5.094, 22.421], [-3.513, 1.564, 22.719], [-8.575, 1.573, 22.694], [-13.776, 1.59, 22.558], [-5.506, 2.373, 22.518], [-10.572, 2.412, 22.299], [-0.411, 2.374, 22.497], [-6.97, 3.62, 23.999], [-12.175, 3.704, 23.767], [-1.939, 3.625, 23.931], [-6.119, 0.898, 24.019], [-11.28, 1.014, 23.784], [-1.049, 0.892, 23.932], [-4.536, 2.877, 25.259], [-9.537, 2.933, 25.031], [-14.796, 2.912, 25.051], [-3.596, 5.588, 25.174], [-8.529, 5.645, 25.241], [-13.84, 5.664, 25.017]]}}], "notes_on_the_results": {"notes": ["in all of its cells the two crystals have mixed, so the interface isn't abrupt: the barrier there is that of the mixed layer found, and not of the contact's own crystal and face, and the interface energy includes the heat of that reaction, as far as this thin cell and short search let it go", "the search could add or remove atoms at the chemical potentials given, as if from a reservoir, and the interface energy includes what that gained; had the two crystals been their only source, with pure elements left over, the same cells would give −0.35 J/m², or less if those elements reacted in turn"]}, "run_times": ["structure search with the learned potential PET-MAD, 2 runs (101 to 214 atoms): 640 to 1,231 s each on 16 vCPUs (AMD EPYC).", "r²SCAN relaxation in our DFT code, 2 runs (101 to 214 atoms): 101 to 497 s each on 16 vCPUs (AMD EPYC, Intel Xeon).", "r²SCAN single point in our DFT code (101 atoms): 327 s on 16 vCPUs (AMD EPYC).", "r²SCAN single point in our DFT code (214 atoms): 381 s on 16 vCPUs (AMD EPYC)."]}